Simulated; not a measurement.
{"formula": "Fe6NiIr", "space_group": "P4/mmm", "property": "optical response and colour of a metal", "method": {"name": "r²SCAN", "program": "dft", "known_error": "In our tests on 21 metals, its reflectance near 633 nm missed the measured one by 4 percentage points in the median, but by 19 to 28 in copper, TiN and AuAl₂, and in an earlier test by 38 in VN."}, "notes": ["The spectrum is that of independent particles, without local fields or spin–orbit coupling. The free electrons' damping isn't calculated, but taken as 0.1 eV. The transitions between bands are smeared by 0.1 eV, and their lifetimes, which would smooth peaks and dips, are left out.", "A reflectance is a flat surface's at normal incidence, and the colour is that of its mirror reflection in daylight. They and ε are means over polarisations. The film is free-standing and has that mean ε, and the sunlight is AM1.5G. The sphere is far smaller than the wavelength, and a value for a range is a mean over photon energy. The dip is the lowest clear local minimum from 390 to 750 nm, and its place is only rough.", "These are the figures of the magnetic order that is given, and can change much with that order. The plasma energy and colour can be far off if the moments are false.", "The lowest plasmon is taken as the first energy at which ε₁ rises through zero with an ε₂ under 2, or under 5 if that zero is sharp. The strongest peak of energy loss can lie far higher. Over 8 eV ε₁ often grazes zero, so the plasmon can be many eV wide, and another zero could have counted. Its energy hasn't been tested against measurement.", "The remaining notes are on the crystal's structure and ground state.", "r²SCAN puts the magnetic metals Cr, Fe and Co too low in energy beside many of their compounds, so one that has been made can seem unstable, most of all where that element is among its competing phases.", "The magnetic orders were compared without spin–orbit coupling, which is strong on Ir, and can change which is lowest.", "r²SCAN can give a metal moments that are too large, or that the real one lacks, and can choose the wrong order."], "structure": {"cell": {"a": 4.099, "c": 5.794}, "sites": [["Fe", "1a", 0, 0, 0], ["Fe", "1d", 0.5, 0.5, 0.5], ["Fe", "4i", 0, 0.5, 0.2564], ["Ni", "1b", 0, 0, 0.5], ["Ir", "1c", 0.5, 0.5, 0]], "relaxed_in": "r²SCAN", "starting_structure": "a calculated one from the Open Quantum Materials Database"}, "values": {"unscreened_plasma_energy_of_free_electrons_eV": 4.91, "least_unscreened_plasma_energy_over_polarisations_eV": 4.72, "polarisation_of_plasmon_and_onset": "none, as they are those of the mean ε", "lowest_plasmon_eV": 15.5, "interband_onset_eV": null, "reflectance_percent": {"450 nm": 51, "550 nm": 60, "633 nm": 61, "650 nm": 61}, "permittivity_at_633_nm": {"ε1": -5.9, "ε2": 23}, "dip_in_reflectance": {"wavelength_nm": 440, "reflectance_percent": 50}, "interband_ε2": {"0.5 eV": 77, "0.75 eV": 80, "1 eV": 42, "1.25 eV": 33, "1.5 eV": 31, "2 eV": 22, "3 eV": 15, "5 eV": 6.9}, "plasmonic_quality_−ε1/ε2_at_633_nm": 0.26, "colour_CIELAB": {"L*": 82, "a*": -2, "b*": 6, "C*": 7}, "sunlight_absorbed_by_an_opaque_piece_percent": 35, "daylight_through_a_10_nm_film_percent": 21, "width_of_hyperbolic_range_eV": 0.0, "absorption_of_a_small_sphere_in_water_um2_per_um3": {"400 to 700 nm": 15, "700 to 1350 nm": 4.2}, "mean_interband_ε2_from_800_to_2500_nm": 51}, "ground_state": {"method": "r²SCAN", "program": "dft", "energy_above_hull_meV_per_atom": 22, "magnetic_order": "ferromagnetic"}, "notes_on_the_results": {"notes": ["The free electrons' plasma energy is 4.91 eV (5.0 across c and 4.7 along c). The mean ε₁ first rises through zero at 7.88 eV, but with an ε₂ of 3.6 that is too damped to count as a plasmon. With such a loss a zero counts only if its width is under a fifth of its energy, and this one's width is 3.05 eV. The lowest zero that is sharp, or has little loss, is the plasmon at 15.50 eV.", "The mean ε₂ of the transitions between bands is already over 1 at 0.3 eV, the lowest energy that is looked at, so no onset is given. A clear window, in which it stays under 1 just above the plasmon, is looked for only where the plasmon lies under 5 eV.", "The absorption of a small sphere of it in water has no strong, clear peak between 0.5 and 5 eV, but rises to 78 μm² per μm³ by 5 eV. The sphere's plasmon needs ε₁ near −3.5 and a small ε₂.", "From 7.82 eV to 8 eV, the highest that is looked at, ε₁ is negative for one polarisation and positive for another. But to count as hyperbolic it has to be larger in size than ε₂ in both, and no such range is 0.05 eV wide. Within that stretch it comes nearest at 7.86 eV, where ε is −0.15 + 3.6i across c and 0.17 + 3.5i along c."]}, "run_times": {"this_property": ["r²SCAN single point with independent-particle optics (8 atoms, 864 k-points, 150 bands, k·p interpolation between the k-points, spin-polarised): 5.0 min on 4 vCPUs (AMD EPYC)."]}}